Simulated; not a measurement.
{"formula": "YPaV2O8", "space_group": "I-4m2", "property": "orbital make-up of the electronic states", "method": {"name": "r²SCAN, with Löwdin's projections of the states", "program": "our DFT code", "known_error": "In our tests on 61 crystals, our DFT code and VASP agreed within 0.05 eV on a centre and 1 point on a share nine times in ten, but another choice of orbitals often changes a share by 10 to 60% of itself, and typically moves a centre by 0.1 eV, or by 0.3 for an early metal's d and 0.7 for a metal's p."}, "notes": ["Our DFT code projects the states on free atoms' orbitals, made orthogonal by Löwdin's method, and our own script averages over energy, so counts and shares are approximate.", "A shell's centre is the mean energy of the middle 80% of its filled states, over all its element's atoms, and its marks are the means around their 10% and 90% points. Its count includes its share of the bonds, so a formally empty shell has one too.", "What a shell has below the lowest energy that is counted, as in the 2s bands of N, O and F, is left out, so its count can be short.", "Energies are from the valence-band top, and states are counted down to −12 eV. A shell may have gaps between its marks, so its centre is a mean and needn't be a level. Weight in a distant band can pull a mark far out, and the centre too.", "In reality the 5f states of Pa are much changed by spin–orbit coupling and by correlation, which are left out, so their figures are only a rough guide.", "The shares of the highest filled and the lowest empty state are means over any states that are degenerate with them. Those within 0.3 eV can differ, since a flatter band nearby can outweigh that state.", "The rest of the states lies in shells that aren't named, such as most elements' outer s, or in no orbital, as between the atoms. Most metals' empty p shells aren't projected on, so their neighbours' counts and shares take in part of that weight.", "The d shells of Y and Pa are wide enough to take in part of the neighbours' states, so their weight in the filled states can be too high.", "The remaining notes are on the crystal's structure and ground state.", "Few compounds of Pa have been made, so a missing competing phase is likelier than usual.", "r²SCAN can choose the wrong magnetic order, or give one to a crystal that really has none."], "caution": "The crystal's structure or ground state is in some doubt; see the notes after the results.", "structure": {"cell": {"a": 7.05, "c": 6.511}, "sites": [["Y", "2a", 0, 0, 0], ["Pa", "2c", 0, 0.5, 0.25], ["V", "2b", 0, 0, 0.5], ["V", "2d", 0, 0.5, 0.75], ["O", "8i", 0.1958, 0, 0.6908], ["O", "8i", 0.3167, 0, 0.0794]], "relaxed_in": "r²SCAN", "starting_structure": "a calculated one from the Alexandria database"}, "values": {"filled_shells": {"Y 4d": {"electrons_per_atom": 1.1, "centre_eV": -5.92, "lower_mark_eV": -7.3, "upper_mark_eV": -4.3}, "Pa 6d": {"electrons_per_atom": 1.5, "centre_eV": -6.15, "lower_mark_eV": -7.3, "upper_mark_eV": -4.6}, "Pa 5f": {"electrons_per_atom": 1.5, "centre_eV": -4.38, "lower_mark_eV": -6.0, "upper_mark_eV": -0.5}, "V 3d": {"electrons_per_atom": 3.0, "centre_eV": -5.06, "lower_mark_eV": -7.3, "upper_mark_eV": -0.2}, "O 2p": {"electrons_per_atom": 4.8, "centre_eV": -5.29, "lower_mark_eV": -7.1, "upper_mark_eV": -3.8}}, "shares_within_0.3_eV_of_the_valence_band_top_percent": {"V 3d": 67, "O 2p": 16, "Pa 5f": 13, "Pa 6d": 1, "Y 4d": 1, "the rest": 3}, "shares_within_0.3_eV_of_the_conduction_band_bottom_percent": {"V 3d": 58, "Pa 5f": 20, "O 2p": 17, "Y 4d": 3, "Pa 6d": 1, "the rest": 3}, "shares_of_the_highest_filled_state_percent": {"V 3d": 67, "O 2p": 19, "Pa 5f": 7, "Pa 6d": 2, "Y 4d": 1, "the rest": 4}, "shares_of_the_lowest_empty_state_percent": {"V 3d": 55, "Pa 5f": 22, "O 2p": 16, "Y 4d": 6, "the rest": 1}, "other_spins_edge_below_the_valence_band_top_eV": 3.17, "other_spins_edge_above_the_conduction_band_bottom_eV": 0.06, "top_and_bottom_have_opposite_spins": false}, "ground_state": {"method": "r²SCAN", "program": "our DFT code", "energy_above_hull_meV_per_atom": 75, "magnetic_order": "ferromagnetic"}, "notes_on_the_results": {"notes": ["The remaining notes are on the crystal's structure and ground state.", "Without a U, the gap in r²SCAN of a compound with moments on an open d shell can be several times too narrow."]}, "run_times": {"this_property": ["Our DFT code, r²SCAN single point with density of states (12 atoms, 6×6×6 k-mesh, 12×12×12 k-mesh for the density of states, spin-polarised): 27 s on 16 vCPUs (AMD EPYC)."]}}